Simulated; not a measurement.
{"material": "amorphous Si₆₈H₁₄O₁₀N₈ at 2.371 g/cm³", "family": "covalent amorphous films", "design": {"base": "Si", "second": "H", "second_percent": 14, "third": "N", "third_percent": 8, "fourth": "O", "fourth_percent": 10, "packing": 100}, "nominal_atomic_percent": {"H": 14.0, "N": 8.0, "O": 10.0, "Si": 68.0}, "method": "One cell of this glass, which learned potentials quenched from the melt and DFT then relaxed. One cell's values scatter about the glass's. Springs hindered gas molecules from forming while it was hot, and O from bonding to C or H. The density is an input. So fast a quench leaves far more dangling bonds than a real film has, and the composition may really crystallise or unmix. VASP then calculated the cells in r²SCAN+rVV10 at one k-point, without spin. A cell counts as relaxed if no force is over 0.15 eV/Å. A learned potential proposes how the ions follow a strain or a field, and directions in which it slides are pinned. That can leave one cell's modulus a fifth too high. The moduli are Voigt's averages, an upper bound. Neighbours are counted within 0.4 Å of the sum of their covalent radii but not across four-membered rings, and their means are over the atoms other than hydrogen. The mean bond length averages each kind of bond's median, and leaves out bonds to hydrogen. The formation energy is from the elements' crystals and molecules, whose runs had their own cutoff and k-meshes, with no correction. The electrons' responses are plain r²SCAN's. The spectrum is of independent electrons on a finer mesh, with the empty bands raised by HSE06's shift. The index is at 633 nm, from ε∞ in a finite field, with that spectrum's dispersion. A defect's absorption can pull a cell's index below √ε∞.", "check_against_measurements": {"summary": "Against measurements on deposited films, at their measured densities, this method's mean error, and its root-mean-square error in a change, were: Young's modulus 15% high and 31% (9 cases, and 4 with no value); index 31% high and 76% (10 cases, and 7 with no value); dielectric constant κ 4% low and 23% (13 cases, and 1 with no value). Over amorphous materials of all sorts, they were 1% high and 2% for 50 bond lengths, and 1% high and 13% for 53 coordination numbers. The index did no better than predicting no change. No formation energy or thermal conductivity was compared.", "properties": {"Young's modulus": {"bar": "missed, with an error in a change of 31%, against a bar of 22% and 143% for predicting no change", "least_change_taken_as_resolved": "37%"}, "dielectric constant κ": {"bar": "missed, with an error in a change of 23%, against a bar of 15% and 40% for predicting no change", "least_change_taken_as_resolved": "27%"}, "mean bond length": {"bar": "missed, with an error in a change of 2.7% among films, against a bar of 2% and 22% for predicting no change", "least_change_taken_as_resolved": "4%"}, "mean coordination number": {"bar": "missed, with an error in a change of 13% (15% among films), against a bar of 10% and 69% for predicting no change", "least_change_taken_as_resolved": "17%"}}, "failed": {"refractive index": "an error in a change of 76%, against a bar of 3.5% and 18% for predicting no change"}}, "atoms_in_the_cell": {"H": 16, "N": 8, "O": 11, "Si": 75}, "density_g_per_cm3": 2.371, "youngs_modulus_gpa": 107.3, "mean_coordination": 3.681, "mean_bond_length_angstrom": 2.16, "formation_energy_ev_per_atom": -0.356, "pressure_gpa": 2.6, "bulk_modulus_gpa": 72.025, "shear_modulus_gpa": 42.861, "electronic_dielectric_constant": 10.661, "hse06_gap_between_levels_at_gamma_ev": 1.196, "failures": [], "structure_from_the_learned_potential": {"cubic_cell_side_angstrom": 11.907, "positions_angstrom": {"H": [[10.458, 2.857, 1.066], [10.575, 0.05, 0.198], [9.242, 7.152, 5.934], [9.421, 4.879, 4.889], [0.209, 4.117, 6.974], [9.17, 10.685, 8.625], [8.707, 3.441, 1.283], [6.624, 0.561, 11.826], [11.523, 1.498, 4.957], [8.18, 3.845, 8.224], [10.816, 5.993, 7.701], [7.61, 0.339, 2.91], [1.804, 0.283, 8.103], [11.83, 11.834, 8.993], [4.671, 4.343, 2.067], [11.628, 3.862, 4.631]], "N": [[11.21, 8.432, 6.92], [11.641, 10.876, 5.504], [8.527, 8.307, 8.055], [0.286, 6.28, 5.566], [9.101, 9.77, 5.65], [1.734, 8.774, 5.698], [5.451, 8.71, 1.978], [4.877, 10.986, 0.824]], "O": [[10.469, 2.626, 8.044], [9.986, 1.91, 10.498], [10.091, 4.442, 10.005], [8.241, 1.35, 8.611], [7.411, 2.491, 10.786], [0.418, 3.099, 9.719], [9.964, 2.591, 3.553], [9.321, 0.309, 4.565], [8.834, 2.338, 6.068], [9.914, 0.187, 7.075], [8.358, 11.816, 10.896]], "Si": [[10.777, 6.358, 2.276], [6.866, 11.2, 3.667], [1.196, 3.005, 2.171], [9.053, 5.623, 3.658], [10.245, 9.823, 2.351], [0.325, 6.986, 10.299], [1.506, 11.906, 1.216], [7.337, 6.105, 0.636], [1.812, 10.009, 11.845], [0.603, 10.526, 8.812], [6.106, 10.615, 7.722], [10.096, 6.08, 10.147], [2.277, 0.206, 3.554], [8.445, 9.476, 4.021], [6.173, 7.182, 2.294], [5.846, 2.987, 10.503], [3.308, 6.789, 0.384], [2.727, 10.325, 9.721], [5.906, 0.034, 5.747], [7.883, 10.203, 11.132], [1.141, 7.486, 4.651], [4.353, 5.794, 2.191], [2.179, 0.852, 6.784], [11.095, 11.878, 1.588], [3.321, 2.816, 7.148], [9.98, 11.238, 5.702], [11.779, 9.249, 10.727], [4.429, 5.45, 6.136], [6.827, 2.963, 3.682], [4.704, 7.991, 10.84], [2.216, 8.495, 1.632], [6.48, 6.606, 10.425], [5.489, 7.359, 5.445], [2.189, 2.084, 0.281], [5.586, 2.184, 6.657], [1.431, 5.577, 11.747], [0.863, 5.244, 2.056], [2.892, 2.439, 3.615], [5.472, 4.882, 9.27], [3.413, 9.196, 5.384], [8.466, 1.377, 10.241], [9.514, 6.814, 0.367], [3.632, 11.497, 5.425], [2.54, 5.967, 3.566], [10.738, 3.039, 9.593], [0.453, 9.674, 6.551], [5.207, 0.308, 11.58], [7.85, 4.333, 2.092], [1.859, 6.597, 8.568], [9.511, 8.409, 6.643], [4.93, 8.713, 7.173], [0.562, 4.569, 5.61], [8.014, 9.791, 8.808], [4.49, 2.367, 0.414], [11.899, 6.851, 7.156], [9.762, 9.123, 0.146], [9.338, 1.646, 7.449], [1.781, 3.609, 10.49], [4.035, 9.253, 2.974], [8.245, 6.786, 8.837], [7.498, 7.331, 4.155], [3.457, 8.27, 8.895], [0.079, 8.303, 2.751], [0.622, 0.431, 5.132], [5.696, 9.525, 0.429], [4.834, 11.4, 2.517], [2.77, 4.17, 5.117], [10.945, 2.158, 2.284], [7.284, 4.904, 7.707], [4.794, 1.822, 8.785], [4.943, 1.897, 2.667], [4.698, 11.533, 9.39], [3.151, 4.539, 8.763], [6.311, 4.159, 5.703], [8.821, 1.895, 4.482]]}}, "structure_relaxed_by_dft": {"cubic_cell_side_angstrom": 11.907, "positions_angstrom": {"H": [[10.464, 2.895, 1.044], [10.585, 0.03, 0.158], [9.213, 7.124, 5.948], [9.386, 4.92, 4.935], [0.157, 4.076, 6.921], [9.271, 10.669, 8.684], [8.711, 3.412, 1.288], [6.635, 0.579, 0.074], [11.52, 1.501, 5.044], [8.173, 3.843, 8.254], [10.808, 5.951, 7.694], [7.662, 0.373, 2.88], [2.002, 0.127, 8.105], [11.862, 11.85, 8.895], [4.681, 4.351, 2.032], [11.582, 3.859, 4.571]], "N": [[11.217, 8.402, 6.907], [11.641, 10.846, 5.529], [8.55, 8.308, 8.083], [0.296, 6.26, 5.55], [9.1, 9.754, 5.651], [1.772, 8.742, 5.691], [5.416, 8.726, 1.951], [4.802, 10.995, 0.812]], "O": [[10.436, 2.634, 8.039], [9.979, 1.899, 10.487], [10.139, 4.44, 10.03], [8.221, 1.339, 8.611], [7.409, 2.488, 10.803], [0.43, 3.05, 9.678], [9.938, 2.566, 3.526], [9.328, 0.294, 4.569], [8.808, 2.325, 6.058], [9.897, 0.184, 7.074], [8.322, 11.814, 10.9]], "Si": [[10.754, 6.378, 2.295], [6.898, 11.226, 3.627], [1.182, 3.018, 2.169], [9.02, 5.616, 3.671], [10.273, 9.849, 2.364], [0.318, 7.032, 10.307], [1.533, 0.024, 1.194], [7.332, 6.116, 0.657], [1.821, 10.034, 11.835], [0.622, 10.52, 8.807], [6.179, 10.66, 7.733], [10.105, 6.075, 10.171], [2.233, 0.201, 3.569], [8.451, 9.49, 4.008], [6.137, 7.193, 2.275], [5.858, 3.014, 10.506], [3.291, 6.796, 0.358], [2.758, 10.346, 9.712], [5.923, 0.047, 5.723], [7.862, 10.202, 11.152], [1.152, 7.464, 4.635], [4.335, 5.793, 2.166], [2.205, 0.814, 6.807], [11.106, 11.896, 1.554], [3.334, 2.772, 7.193], [9.981, 11.223, 5.711], [11.767, 9.286, 10.74], [4.307, 5.426, 6.236], [6.799, 2.996, 3.704], [4.687, 7.997, 10.816], [2.192, 8.499, 1.609], [6.496, 6.623, 10.448], [5.534, 7.271, 5.555], [2.19, 2.117, 0.275], [5.573, 2.174, 6.68], [1.408, 5.579, 11.721], [0.826, 5.243, 2.021], [2.88, 2.428, 3.602], [5.485, 4.909, 9.282], [3.462, 9.179, 5.373], [8.455, 1.372, 10.24], [9.511, 6.829, 0.38], [3.634, 11.495, 5.403], [2.508, 5.936, 3.516], [10.743, 3.025, 9.586], [0.476, 9.639, 6.556], [5.236, 0.323, 11.61], [7.85, 4.317, 2.083], [1.85, 6.629, 8.561], [9.508, 8.391, 6.644], [5.0, 8.745, 7.19], [0.536, 4.535, 5.561], [8.074, 9.813, 8.825], [4.495, 2.395, 0.408], [11.889, 6.811, 7.144], [9.753, 9.142, 0.156], [9.315, 1.643, 7.443], [1.781, 3.602, 10.446], [4.007, 9.286, 2.942], [8.258, 6.783, 8.863], [7.473, 7.352, 4.128], [3.457, 8.292, 8.86], [0.078, 8.315, 2.761], [0.613, 0.418, 5.182], [5.639, 9.549, 0.404], [4.864, 11.41, 2.52], [2.745, 4.171, 5.067], [10.935, 2.173, 2.26], [7.293, 4.914, 7.718], [4.793, 1.824, 8.824], [4.934, 1.914, 2.652], [4.763, 11.53, 9.413], [3.169, 4.59, 8.739], [6.234, 4.179, 5.74], [8.796, 1.873, 4.473]]}}, "run_times": ["melt and quenches on learned NEPs in LAMMPS, and an anneal on PET-MAD-S 1.6, 6 runs (109 to 110 atoms): 3,912 to 6,514 s each on 4 vCPUs (AMD EPYC).", "r²SCAN+rVV10 relaxation in VASP, 6 runs (109 to 110 atoms): 619 to 1,476 s each on 16 vCPUs (AMD EPYC, Intel Xeon).", "r²SCAN response to a field in VASP, 4 runs (109 to 110 atoms): 1,954 to 3,350 s each on 16 vCPUs (AMD EPYC).", "r²SCAN+rVV10 force constants in VASP, 4 runs (109 to 110 atoms): 647 to 1,004 s each on 16 vCPUs (AMD EPYC, Intel Xeon).", "r²SCAN+rVV10 elastic constants in VASP, 6 runs (109 to 110 atoms): 742 to 1,553 s each on 16 vCPUs (AMD EPYC, Intel Xeon).", "HSE06 levels in VASP, 4 runs (109 to 110 atoms): 91 to 141 s each on 16 vCPUs (AMD EPYC, Intel Xeon).", "r²SCAN optical spectrum in VASP, 4 runs (109 to 110 atoms): 656 to 737 s each on 16 vCPUs (AMD EPYC)."]}